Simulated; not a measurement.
{"formula": "Ge8Te7Se", "space_group": "R3m", "property": "effective masses", "method": {"name": "r²SCAN+rVV10 without spin–orbit coupling or phonons, as the bare bands' conductivity masses, averaged over each edge's carriers at 300 K", "program": "The DFT code and BoltzTraP2 26.3.1", "known_error": "In our tests against HSE06 with spin–orbit coupling, r²SCAN's mean masses were 8% off for the electrons of 12 semiconductors and 13% off for the holes of nine, which were mostly too light."}, "notes": ["A carrier's mass is the harmonic mean over directions.", "The distance to the next band is the least at one k-point, among the states within 0.1 eV of the edge.", "Spin–orbit coupling on its heavy atoms can change the masses markedly.", "The calculated cell is nearly 8 copies of a smaller one. That folds the bands, so the next band can be the same one, brought from another wavevector."], "caution": "The crystal's structure or ground state is in some doubt; see the notes after the results.", "structure": {"cell": {"a": 8.284, "c": 21.624}, "sites": [["Ge", "3a", 0, 0, 0], ["Ge", "3a", 0, 0, 0.4993], ["Ge", "9b", 0.1585, 0.8415, 0.8318], ["Ge", "9b", 0.1654, 0.8346, 0.334], ["Te", "3a", 0, 0, 0.2663], ["Te", "9b", 0.1665, 0.8335, 0.0991], ["Te", "9b", 0.1666, 0.8334, 0.5991], ["Se", "3a", 0, 0, 0.7716]], "relaxed_in": "r²SCAN+rVV10", "starting_structure": "an ordered model of a disordered alloy, made by putting other elements into a structure from the Materials Project or the Crystallography Open Database and relaxing it with the learned potential PET-OMat"}, "values": {"electron_mass_mₑ": 0.21, "electron_masses_by_direction_mₑ": {"in the ab plane": 0.48, "along c": 0.098}, "electron_density_of_states_mass_mₑ": 0.26, "effective_density_of_conduction_states_at_300_K_per_cm3": 3.3e+18, "distance_to_the_next_conduction_band_eV": 0.14, "hole_mass_mₑ": 0.19, "hole_masses_by_direction_mₑ": {"in the ab plane": 0.17, "along c": 0.23}, "hole_density_of_states_mass_mₑ": 0.99, "effective_density_of_valence_states_at_300_K_per_cm3": 2.5e+19, "distance_to_the_next_valence_band_eV": 0.15}, "ground_state": {"method": "r²SCAN+rVV10", "program": "dft", "energy_above_hull_meV_per_atom": 37, "magnetic_order": "none"}, "notes_on_the_results": {"notes": ["The remaining notes are on the crystal's structure and ground state.", "In r²SCAN+rVV10, a gap as narrow as this crystal's is often half the real one, or less."]}, "run_times": {"this_property": ["r²SCAN+rVV10 single point with band energies, 6 runs (16 atoms, 4×4×4 k-mesh): from 11 s (bands at 19 k-points) to 63 s (bands at 265 k-points) on 16 vCPUs (AMD EPYC), summing to 4.6 min.", "r²SCAN+rVV10 single point with band energies (16 atoms, 4×4×4 k-mesh, bands at 1 k-point): 21 s on 4 vCPUs (Intel Xeon).", "BoltzTraP2, band interpolation and Boltzmann transport (16 atoms, 12 bands, 631 irreducible k-points): 13 s on 4 vCPUs (AMD EPYC).", "Together these used 76 vCPU-minutes."]}}